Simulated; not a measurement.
{"step": "cyclo[CH2CH2CH2CH2CH2CH2CH2CH]* → cyclo[CH2CH2CH2CH2CH2CH2CHCH]* + H*", "face": "Rh(111)", "about": "Part of a network of reactions for the thermal atomic layer deposition of Rh on itself. The slab was cut from the crystal at rev-vdW-DF2's lattice (a = 3.811 Å), and is 6.6 Å thick, with its lowest 50% of atoms held. In rev-vdW-DF2's tests of this slab with Cl, CO and an adatom, a finer k-mesh than the energies' moved an energy of adsorption by up to 0.01 eV (0.6%), a wider cell (where the site was the same) by 0.04 eV (2.1%), and more held layers by 0.06 eV (3.0%), where the percentages are of those energies' mean size. The clean slab has no moment in rev-vdW-DF2, but r²SCAN+rVV10 has a magnetic state that is 3 meV an atom lower, which isn't used.", "method": "Plane-wave PAW DFT in our DFT code. rev-vdW-DF2 made the structures and vibrations, from starts that learned potentials proposed, and r²SCAN+rVV10, optB88-vdW and RPBE are single points on those structures. optB88-vdW is close kin to rev-vdW-DF2, so their agreement shows little, and RPBE has no dispersion, so it binds large fragments too weakly. A star marks what is adsorbed. Each fragment is alone in its cell on a clean face, where a film that grows is crowded and rough. Energies are electronic, with no zero-point energy unless they say so. The slab is Rh64, with its lowest 32 atoms held, in a cell of 1.01 nm² by 25 Å, with a dipole correction. Its k-mesh is 2×2 shifted for structures and 3×3 shifted for energies, which are extrapolated from a Gaussian smearing of 0.2 eV. Each energy had a search for lower electronic states. rev-vdW-DF2's also tested for a magnet, and the other methods have spin only where it found one. Wavenumbers are with the slab held still, so by the reduced mass the stretch of a bond to one of its atoms is too low, by up to about half where that atom is much the lighter. Reactants and products are each at their lowest found, and apart, from runs that aren't among those timed here. Atoms count as bonded within 1.22 times the sum of their covalent radii plus 0.1 Å, and hollows of different stacking aren't told apart.", "search": "The learned potential PET-MAD began 18 scans and 40 guesses with the bonds half made, and refined the lowest, which it also tried at 24 other places. Another learned potential climbed from 32 copies of the lowest tops. DFT tried 4 of the lowest paths, and a lower one may exist. Moves between sites and conformers are taken to be faster than the step. One calculator jumped between all these structures, which is the likely cause of any warning on its trajectory's energy.", "known_errors": ["Against 15 barriers of small molecules on Ru, Rh, Ir and NiAl, derived from measurements (three are those of functionals that match molecular beams, one of them RPBE), the mean absolute error was 0.41 eV (46% of the mean size) in rev-vdW-DF2, 0.50 (55%) in r²SCAN+rVV10, 0.35 (39%) in optB88-vdW and 0.16 (18%) in RPBE. On average rev-vdW-DF2 put the 7 from the gas 0.56 eV (77%) too low, the 5 splittings on the surface 0.29 eV (31%) too low and the 3 recombinations 0.28 eV (22%) too high. In rev-vdW-DF2, 29 differences between them of over 0.2 eV (0.87 on average) were 58% off, and 86% had the right sign. So rev-vdW-DF2 missed our pass mark (0.2 eV and 25%, with differences under 50% off and 85% right in sign). RPBE met it. Trends between faces are barely tested. No measured case had a halogen, a precursor or a large ligand, or was on Mo or a silicide.", "A random 162 steps were searched again on PET-MAD alone, about three times as hard and from another seed. In rev-vdW-DF2 its top was over 0.1 eV lower (about 14% of a typical barrier) in 24, and that much higher in 11. Only 10 of the lower ones were converged saddles that lead to the products, and those were at most 0.5 eV lower.", "As a test of the program alone, VASP made r²SCAN+rVV10 single points on the same structures for 1099 steps of smaller fragments without spin. Its barriers differed from our DFT code's by a mean 0.004 eV (0.6% of their mean size), and by at most 0.03."], "outcome": "The top is a saddle that was converged on DFT's forces, with a negative curvature along its mode. DFT relaxations from its two sides gave the structures before and after it. Those could stop at 0.05 eV/Å, so either may be a shelf and no true minimum.", "top_above_the_reactants_eV": {"rev-vdW-DF2": 0.32, "r²SCAN+rVV10": 0.37, "optB88-vdW": 0.39, "RPBE": -0.02, "range": "0.41 eV, 149% of their mean size (0.07 eV without RPBE)"}, "reaction_energy_eV": {"rev-vdW-DF2": -0.57, "r²SCAN+rVV10": -0.62, "optB88-vdW": -0.51, "RPBE": -0.82, "range": "0.31 eV, 49% of their mean size (0.11 eV without RPBE)", "signs": "agree"}, "rates": {"about": "By transition-state theory, at kT/h over the highest in free energy of the top and the two sides, with no tunnelling, diffusion or count of equivalent paths. Where two fragments meet, a constant is per site, and is to be multiplied by both coverages. The adsorbate's atoms vibrate harmonically on a rigid slab, with imaginary modes and those under 50 cm⁻¹ raised to that, which understates the entropy of what is loosely bound.", "°C": [200, 300, 400], "forward": {"rev-vdW-DF2_zero_point_change_to_the_top_eV": -0.05, "rev-vdW-DF2_prefactor_over_the_top_at_300_°C_per_s": "9.5e+12", "log10_rate_constant_per_s": {"rev-vdW-DF2": [10.0, 10.6, 11.0], "r²SCAN+rVV10": [9.4, 10.1, 10.6], "optB88-vdW": [9.3, 10.0, 10.5], "RPBE": [13.0, 13.1, 13.1], "range": [3.7, 3.1, 2.6], "range_without_RPBE": [0.7, 0.6, 0.5]}}, "backward": {"rev-vdW-DF2_zero_point_change_to_the_top_eV": 0.01, "rev-vdW-DF2_prefactor_over_the_top_at_300_°C_per_s": "5.5e+12", "log10_rate_constant_per_s": {"rev-vdW-DF2": [3.1, 4.8, 6.0], "r²SCAN+rVV10": [2.1, 4.0, 5.3], "optB88-vdW": [3.1, 4.8, 6.0], "RPBE": [3.6, 5.2, 6.4], "range": [1.5, 1.2, 1.1], "range_without_RPBE": [1.0, 0.8, 0.7]}}}, "in_rev-vdW-DF2": {"apart": {"cyclo[CH2CH2CH2CH2CH2CH2CH2CH]*": "C to 1 Rh", "cyclo[CH2CH2CH2CH2CH2CH2CHCH]*": "C to 1 Rh (×2)", "H*": "H to 3 Rh"}, "along_the_path": {"before": {"eV_against_the_top_on_the_structures_mesh": -0.19, "parting_C3–H4_Å": 1.15, "bonded": "C to 1 Rh; H to 1 Rh"}, "top": {"eV_against_the_top_on_the_structures_mesh": 0.0, "parting_C3–H4_Å": 1.36, "bonded": "C to 1 Rh (×2); H to 2 Rh"}, "after": {"eV_against_the_top_on_the_structures_mesh": -0.39, "parting_C3–H4_Å": 2.35, "bonded": "C to 1 Rh (×2); H to 3 Rh"}}, "at_the_top": {"bonds_to_the_slab_Å": {"C1–Rh(s)": [2.12], "C3–Rh(s)": [2.29], "H4–Rh(s)": [1.79, 2.0]}, "own_bonds_Å": {"C1–C3": 1.46, "C3–H4": 1.36, "C3–C6": 1.53, "C6–C9": 1.54, "C9–C12": 1.53, "C12–C15": 1.54, "C15–C18": 1.54, "C1–C21": 1.51, "C18–C21": 1.55}, "bader_charge_e": 0.05, "bader_charges_e": {"C1": -0.09, "C3": -0.07, "C6": 0.05, "C9": 0.05, "C12": 0.05, "C15": 0.04, "C18": 0.04, "C21": 0.04}, "work_function_eV": {"clean": 5.43, "with_it": 4.21}, "d_band_centre_of_the_bonded_atoms_when_clean_eV": -1.77, "largest_move_of_a_slab_atom_Å": 0.3, "wavenumbers_cm-1": "164i 30 44 55 96 143 180 222 246 289 307 338 401 461 473 518 598 658 724 758 801 817 847 903 918 947 971 976 1000 1048 1084 1096 1103 1135 1162 1180 1202 1216 1222 1269 1273 1279 1310 1313 1325 1344 1349 1354 1394 1410 1428 1431 1433 1442 1452 2817 2880 2903 2913 2920 2927 2932 2937 2946 2950 2964 2969 2972 3007", "structure_Å": "C1 0.00 0.00 2.24; H2 0.16 1.09 2.35; C3 -1.37 -0.42 2.50; H4 -2.15 -0.59 1.40; H5 -1.44 -1.46 2.84; C6 -2.25 0.55 3.28; H7 -2.50 1.42 2.64; H8 -3.21 0.07 3.53; C9 -1.55 1.07 4.55; H10 -0.68 1.68 4.24; H11 -2.24 1.76 5.05; C12 -1.09 0.03 5.58; H13 -0.69 0.59 6.44; H14 -1.98 -0.51 5.96; C15 -0.03 -1.03 5.18; H16 0.32 -1.49 6.12; H17 -0.51 -1.86 4.63; C18 1.20 -0.54 4.39; H19 1.38 0.53 4.57; H20 2.10 -1.07 4.75; C21 1.12 -0.80 2.86; H22 0.97 -1.88 2.68; H23 2.10 -0.52 2.41; Rh(s) -0.78 -0.34 0.29; Rh(s) -3.56 -0.37 0.00"}}, "run_times": ["a search for a fragment's poses with the learned potential PET-MAD (87 atoms): 637 s on 16 vCPUs (AMD EPYC).", "a search for a step's saddles with the learned potential PET-MAD (87 atoms): 1,122 s on 16 vCPUs (Intel Xeon).", "rev-vdW-DF2 search for a saddle and its ends in our DFT code, with the learned potential PET-MAD choosing the steps, 2 runs (87 atoms): 538 to 1,033 s each on 16 vCPUs (AMD EPYC).", "rev-vdW-DF2 relaxation of a slab in our DFT code (64 atoms): 27 s on 16 vCPUs (AMD EPYC).", "rev-vdW-DF2 single point on a slab in our DFT code, with a search for lower electronic states, 3 runs (64 to 87 atoms): 18 to 449 s each on 16 vCPUs (AMD EPYC).", "r²SCAN+rVV10 single point on a slab in our DFT code, with a search for lower electronic states, 2 runs (64 to 87 atoms): 101 to 211 s each on 16 vCPUs (AMD EPYC).", "optB88-vdW single point on a slab in our DFT code, with a search for lower electronic states, 2 runs (64 to 87 atoms): 40 to 92 s each on 16 vCPUs (AMD EPYC).", "RPBE single point on a slab in our DFT code, with a search for lower electronic states, 2 runs (64 to 87 atoms): 29 to 79 s each on 16 vCPUs (AMD EPYC).", "searches for saddles and their ends with a learned potential, and not DFT (87 atoms): 22 s on one shared H100.", "rev-vdW-DF2 force constants of an adsorbate by finite differences in our DFT code, 4 runs (87 atoms): 562 to 824 s each on 16 vCPUs (AMD EPYC)."]}